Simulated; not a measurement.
{"formula": "Cs2BaPu2O7", "space_group": "I4/mmm", "property": "relaxed structure and formation energy", "method": {"name": "r²SCAN+U (U = 1 eV on Pu)", "program": "dft", "known_error": "On 18 oxides and halides of Np and Pu in our tests, each left out of the fit of its elements' energies, it missed measured formation enthalpies by 0.04 eV per atom on average, but, partly against estimated enthalpies, it put some halides 0.05 to 0.27 too low."}, "notes": ["A learned potential took the relaxation's first steps, and DFT finished it. No distortion of lower symmetry was looked for, except any that an order of spins or orbitals brings, so the crystal may be unstable against one.", "The values with spin–orbit coupling rest on a further run, with no atom moved and the spins started along c. All the others leave it out.", "The hull is built from a list of measured and predicted phases of these elements, in the same method. Most of those were relaxed by a learned potential and then loosely by DFT, which in a few left the potential's cell as it was.", "The energies of the metals with a U, and of O₂, F₂ and Cl₂, each have a shift that is fitted to measured formation enthalpies.", "The density takes Pu's mass number as 244.", "A label such as O1 counts that element's sites, in the structure's order.", "The formation energy is relative to bcc Cs, bcc Ba, Pu's fitted energy and O₂'s fitted energy.", "Our list of phases has no other structure of this formula, so none was compared.", "The moments on plutonium are the spins alone, without the orbital moment, which opposes the spin and is usually as large or larger. The real moments on plutonium, and their order, may be quite different, or they may vanish.", "Plutonium has no stable isotope, so this crystal is radioactive.", "Its gap is called direct or indirect in the zone of the magnetic cell, which is 4 times as large as the crystal's primitive cell and folds its bands.", "The formation energy isn't corrected for spin–orbit coupling.", "In our tests on NpO₂ and PuO₂, the gap in r²SCAN+U was 0.9 to 1.4 eV too narrow (against the measured gaps in McCleskey et al., J. Appl. Phys. 113, 013515, 2013).", "r²SCAN+U can choose the wrong magnetic order, or give one to a crystal that really has none."], "caution": "Some of these results are doubtful; see the notes after them.", "values": {"formation_energy_eV_per_atom": -2.841, "energy_above_hull_meV_per_atom": 0, "band_gap_eV": 1.61, "gap_is_direct": true, "least_direct_gap_eV": 1.61, "density_g_per_cm3": 7.38, "volume_Å3_per_atom": 18.82, "magnetic_order": "antiferromagnetic", "kind_of_order_is_decided_in_this_method": true, "net_moment_μB_per_formula_unit": 0.0, "band_gap_with_spin_orbit_eV": 1.53, "dimensions_of_bonding": 3, "is_polar": false, "nearest_neighbours_Å": {"Pu–O": 1.97, "Ba–O": 2.94, "Cs–O": 3.12}, "neighbours": {"Cs": "9 O (4 at 3.12, 1 at 3.15 and 4 at 3.36 Å)", "Ba": "12 O (8 at 2.94 and 4 at 3.10 Å) [BaO₁₂ cuboctahedron]", "Pu": "6 O (1 at 1.97, 1 at 2.15 and 4 at 2.20 Å) [PuO₆ octahedron, uneven bonds, angles 85 to 95°]", "O1": "2 Pu at 2.15 Å (180° apart) and 4 Ba at 3.10 Å", "O2": "1 Pu at 1.97 Å and 5 Cs (4 at 3.12 and 1 at 3.15 Å)", "O3": "2 Pu at 2.20 Å (170° apart), 2 Ba at 2.94 Å and 2 Cs at 3.36 Å"}, "shortest_distances_of_other_pairs_Å": {"Ba–Pu": 3.77, "Cs–Pu": 3.9}, "lowest_mixture_of_other_formulas": [{"formula": "Cs2PuO4", "space_group": "I4/mmm", "share_of_atoms": 0.583, "formation_energy_eV_per_atom": -2.437, "structure_is_from": "the Materials Project"}, {"formula": "BaPuO3", "space_group": "Pnma", "share_of_atoms": 0.417, "formation_energy_eV_per_atom": -3.381, "structure_is_from": "the Materials Project"}], "energy_above_that_mixture_meV_per_atom": -10}, "structure": {"cell": {"a": 4.379, "c": 23.559}, "sites": [["Cs", "4e", 0, 0, 0.1916], ["Ba", "2a", 0, 0, 0], ["Pu", "4e", 0, 0, 0.4088], ["O", "2b", 0, 0, 0.5], ["O", "4e", 0, 0, 0.3253], ["O", "8g", 0, 0.5, 0.0833]], "relaxed_in": "r²SCAN+U (U = 1 eV on Pu)", "before_relaxation": {"source": "a calculated one from the Alexandria database", "space_group": "I4/mmm", "cell": {"a": 4.391, "c": 23.936}, "sites": [["Cs", "4e", 0, 0, 0.1901], ["Ba", "2a", 0, 0, 0], ["Pu", "4e", 0, 0, 0.4099], ["O", "2b", 0, 0, 0.5], ["O", "4e", 0, 0, 0.3273], ["O", "8g", 0, 0.5, 0.0827]]}}, "notes_on_the_results": {"notes": ["Through its 12 O, Ba shares faces with 4 Ba and 8 Pu, and corners with 4 Ba. Through its 6 O, Pu shares faces with 4 Ba, and corners with 5 Pu (Pu–O–Pu 170 to 180°). That count leaves out Cs.", "The relaxed crystal is itself among the listed phases, one from Alexandria.", "An order of the f orbitals shifts atoms by up to 0.04 Å, which is averaged out in the structure that is given.", "Occupations of the f shells' natural orbitals, out of 1 for each spin, with U = 1 eV on Pu: Pu, majority 0.99, 0.98 × 2, 0.41, 0.27, 0.26, 0.04 and minority 0.24, 0.18 × 2, 0.09, 0.08, 0.06, 0.00. These 5f orbitals are found without spin–orbit coupling, which would mix them, so the real states are combinations of them.", "The electrons with a U may settle in several states, and the search for others didn't end, so a lower one may have been missed. The orbitals with a U have less symmetry than the starting structure, and the atoms were free to follow."]}, "run_times": {"relaxation_and_ground_state": ["The learned potential PET-OMat, first guess at the structure, which DFT may not use (12 atoms): 9 s on 4 vCPUs (AMD EPYC).", "r²SCAN+U single point, 20 runs: from 23 s (12 atoms, 25 k-points, light settings) to 3.8 min (24 atoms, 20 k-points, spin-polarised, light settings) on 4 vCPUs, summing to 28 min.", "r²SCAN+U single point, 7 runs (spin-polarised): from 12 s (12 atoms, 49 k-points) to 37 min (48 atoms, 48 k-points) on 16 vCPUs, summing to 50 min.", "r²SCAN+U search for the lowest filling of the orbitals, 2 runs (12 atoms, spin-polarised, light settings): 3.0 min (15 k-points) and 6.8 min (25 k-points) on 4 vCPUs (Intel Xeon).", "r²SCAN+U relaxation (12 atoms, 49 k-points, spin-polarised, 8 steps): 8.7 min on 4 vCPUs (Intel Xeon).", "r²SCAN+U relaxation, 7 runs (spin-polarised): from 59 s (12 atoms, 40 k-points, 7 steps) to 86 min (48 atoms, 12 k-points, 15 steps) on 16 vCPUs, summing to 99 min.", "r²SCAN+U relaxation, with its SCF unconverged (48 atoms, 12 k-points, spin-polarised): 6.6 min on 16 vCPUs (Intel Xeon).", "r²SCAN+U search for the lowest filling of the orbitals, with its SCF unconverged (48 atoms, 6 k-points, spin-polarised, light settings): 9.7 min on 4 vCPUs (Intel Xeon).", "r²SCAN+U single point with band energies, 3 runs (48 atoms, spin-polarised): from 1.8 min (10 k-points, bands at 7 k-points) to 8.0 min (48 k-points, bands at 26 k-points) on 16 vCPUs (Intel Xeon), summing to 13 min.", "r²SCAN+U+SOC single point with band energies (48 atoms, 10 k-points, bands at 7 k-points): 35 min on 16 vCPUs (Intel Xeon).", "Together these used 58 vCPU-hours."]}}